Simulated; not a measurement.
{"title": "Ordered monolayers of R–COOH (R = pentafluorophenyl) on bare monoclinic WO₃(001)", "method": "Plane-wave PAW DFT in VASP 6.6.1, at 0 K with no vibrations. rev-vdW-DF2 relaxed the structures, and r²SCAN+rVV10, optB88-vdW and BEEF-vdW are single points on those. The three vdW-DFs use VASP's recommended PAW datasets at 500 eV, and r²SCAN+rVV10 harder ones at 600 eV. The single points have real-space projectors, a dipole correction and on a metal a finer mesh of k-points than the relaxations. Smearing is Gaussian, of 0.15 eV on a metal and otherwise 0.03, and energies are extrapolated to none. At each density, rigid molecules with extended chains were packed from random starts, the learned potential PET-MAD-S with D3 relaxed and varied the best of those, and DFT relaxed the lowest few. The free molecule is the lowest of up to four conformers, with its chain extended. A second search on the potential began from the lowest arrangements of the heads and their protons that it had found with ethyl tails.", "known_errors": "This kind of calculation missed our marks against measured monolayers, each of which was compared at its measured density, or else at the one with the lowest energy per molecule. For 33 layers the change of work function was off by 0.5 to 0.6 eV (69 to 87%, by the functional), mostly too negative, which is about as poor as guessing one value. Only 8 of those were measured from a clean face, and there rev-vdW-DF2 was off by 0.4 eV (56%). The tilts of 22 were off by 23° (109%), mostly too large. The thicknesses of 13 were off by 18%, and the densities of 18 by 19%, both mostly too small. The energies are unchecked. A second, harder search of 55 random layers found a packing over 0.1 eV lower for 3 of them, by up to 0.3 eV (16%). It moved their changes of work function, which depend strongly on the packing, by about 0.14 eV (12%) on average, and by up to 1.6 eV. Finer k-points moved 16 layers' energies by at most 0.02 eV (0.3% on average). The layer is a perfect crystal with at most three molecules in its cell, on a flat face. So small a cell can space the heads unevenly, which overstates a layer's crowding. A real layer has disordered chains, domains and pinholes, and may rebuild the face, as thiolates do on Cu, Ag and Au by binding adatoms. The search started from the stated form of the head, with acidic protons free to move, so another form may be lower. No barrier to forming the layer, or to its falling apart, was calculated. The energies leave out the entropy that a gas loses on binding, and any solvent, so they don't by themselves say which density forms. ", "face": {"name": "bare monoclinic WO₃(001)", "made": "The slab was cut from the bulk crystal, with 4 layers of octahedra, of which the lowest 2 are held. Half of the outer W keep their upright O. Its back is bare and relaxed. It keeps the lattice constants of r²SCAN+rVV10, and was relaxed again in each layer's own cell.", "caveat": "The crystal's relaxed lattice is up to 2.5% from the measured one (Acta Cryst. B 25, 1420), and the slab's W planes lie 3 to 4% further apart than in that relaxed crystal."}, "molecule": {"formula": "C₇HF₅O₂", "smiles": "OC(=O)c1c(F)c(F)c(F)c(F)c1F", "R": "pentafluorophenyl"}, "equation": "R–COOH → RCOO* + H*", "notation": "* marks what is on the face, and a negative energy is downhill from the clean face and the gas. The H* is on one of the face's anions. A tilt is from the face's normal, and the thickness runs from the clean face's highest atom to each molecule's highest, both other than H, and is averaged over the cell's molecules. The change of work function is that of the vacuum level over the face, against that under the slab. It leaves out band bending.", "layers": [{"molecules_per_nm²": 3.69, "area_per_molecule_Å²": 27.1, "molecules_in_the_cell": 2, "k_points": "2×2", "energy_of_the_equation_per_molecule_eV": {"rev-vdW-DF2": -1.44, "r²SCAN+rVV10": -1.63, "optB88-vdW": -1.76, "BEEF-vdW": -1.07}, "energy_per_area_in_rev-vdW-DF2_eV_per_nm²": -5.3, "change_of_work_function_eV": {"rev-vdW-DF2": -1.0, "r²SCAN+rVV10": -1.05, "optB88-vdW": -0.99, "BEEF-vdW": -0.96}, "tilt_of_each_tail_degrees": [25, 24], "thickness_Å": 6.0, "each_molecule's_bonds_to_the_face_Å": ["O–W 2.28", "O–W 2.34"], "packings_relaxed_with_the_potential": 419, "DFT's_other_packings_above_it_eV_per_molecule": [0.03, 0.26], "doubts": ["Some of these results are doubtful; see the notes after them."], "notes_on_the_results": {"doubts": ["Protons moved as it relaxed. In each cell the molecules have given none to the face, where by the equation they give 2. The values are of the relaxed structure."]}}, {"molecules_per_nm²": 1.84, "area_per_molecule_Å²": 54.2, "molecules_in_the_cell": 1, "k_points": "2×2", "energy_of_the_equation_per_molecule_eV": {"rev-vdW-DF2": -1.46, "r²SCAN+rVV10": -1.64, "optB88-vdW": -1.69, "BEEF-vdW": -1.04}, "energy_per_area_in_rev-vdW-DF2_eV_per_nm²": -2.7, "change_of_work_function_eV": {"rev-vdW-DF2": -0.81, "r²SCAN+rVV10": -0.83, "optB88-vdW": -0.81, "BEEF-vdW": -0.79}, "tilt_of_each_tail_degrees": [54], "thickness_Å": 4.4, "each_molecule's_bonds_to_the_face_Å": ["O–W 2.24"], "packings_relaxed_with_the_potential": 217, "DFT's_other_packings_above_it_eV_per_molecule": [0.02, 0.08], "doubts": ["Some of these results are doubtful; see the notes after them."], "notes_on_the_results": {"doubts": ["Protons moved as it relaxed. In each cell the molecules have given none to the face, where by the equation they give 1. The values are of the relaxed structure."]}}], "between_the_densities": {"molecules_per_nm²_with_the_lowest_energy_per_molecule": {"rev-vdW-DF2": 1.84, "r²SCAN+rVV10": 1.84, "optB88-vdW": 3.69, "BEEF-vdW": 3.69}, "one_density_is_within_0.05_eV_of_the_lowest_in_every_method": true, "energy_of_each_added_molecule_eV": {"from 1.84 to 3.69 per nm²": {"rev-vdW-DF2": -1.4, "r²SCAN+rVV10": -1.6, "optB88-vdW": -1.8, "BEEF-vdW": -1.1}}, "note": "An added molecule's energy is a small difference between two layers, which magnifies their errors several times."}, "structure_of_one_layer": {"molecules_per_nm²": 3.69, "cell_Å": [[5.187, 5.208, 0.0], [-5.229, 5.208, 0.0], [0.0, 0.0, 42.0]], "atoms_Å": ["O -0.80 6.32 1.00 held", "O -1.10 1.44 1.01 held", "O 2.88 4.85 2.70 held", "O -2.56 7.49 2.78 held", "O -4.86 5.13 2.78 held", "W 4.05 6.33 2.66 held", "W -1.08 6.26 2.66 held", "O -2.29 4.81 2.75 held", "O 0.05 7.77 3.19 held", "W -3.74 3.76 3.41 held", "W 1.56 3.66 3.41 held", "O 0.37 5.11 3.17 held", "O 2.63 7.51 3.17 held", "O 0.11 2.53 3.24 held", "O 4.07 5.95 4.96 held", "O -1.42 6.23 4.98 held", "O 1.92 3.69 5.10 held", "O -3.69 4.07 5.10 held", "O 0.40 7.39 6.67 held", "O -2.21 2.54 6.73 held", "O 0.05 4.71 6.72 held", "W -1.01 6.20 6.66 held", "W -1.07 1.10 6.66 held", "O 0.46 2.13 6.73 held", "O 2.63 5.15 7.22 held", "W 1.60 3.62 7.29 held", "W -3.71 3.69 7.29 held", "O -0.02 9.96 7.22 held", "O -2.19 7.70 7.23 held", "O -2.53 5.11 7.28 held", "O -0.68 6.24 8.86 held", "O -0.98 1.37 8.87 held", "O 1.52 8.44 9.00", "O 1.20 3.58 9.01", "O 3.13 4.65 10.55", "O -2.55 7.26 10.65", "O -4.62 5.12 10.61", "W 4.25 6.14 10.59", "W -1.02 6.19 10.59", "O -2.03 4.61 10.64", "O 0.03 7.74 11.12", "W 1.62 8.74 11.17", "W 1.58 3.60 11.16", "O 0.55 5.15 11.11", "O 2.70 7.22 11.15", "O 0.09 2.48 11.20", "O 4.29 5.72 12.77", "O -1.32 6.11 12.78", "O 1.99 3.60 12.89", "O -3.54 3.93 12.89", "O 0.03 7.74 14.60", "O -2.52 1.99 14.49", "O 0.54 5.14 14.61", "W -1.05 6.19 14.52", "W 4.25 6.15 14.48", "O 0.10 2.48 14.46", "O 3.16 4.65 15.10", "W 1.62 3.61 15.05", "W 1.63 8.71 15.10", "O 0.54 10.35 15.15", "O -2.59 7.21 14.98", "O -2.01 4.62 15.06", "O 1.63 8.38 16.79", "O 1.16 3.56 16.75", "O -1.23 11.82 16.70", "C -0.52 11.66 17.71", "O 0.70 11.18 17.69", "C -1.06 11.97 19.06", "C -0.32 12.68 20.01", "F 0.89 13.18 19.70", "C -0.83 12.95 21.28", "F -0.11 13.68 22.16", "C -2.11 12.51 21.61", "F -2.61 12.76 22.83", "C -2.87 11.82 20.68", "F -4.10 11.36 21.01", "C -2.36 11.57 19.41", "F -3.11 10.85 18.55", "O -0.85 6.45 16.84", "C -1.01 5.82 17.90", "O -0.69 4.56 18.09", "C -1.52 6.45 19.15", "C -2.24 5.71 20.10", "F -2.74 4.50 19.79", "C -2.51 6.20 21.37", "F -3.24 5.48 22.24", "C -2.05 7.47 21.73", "F -2.29 7.95 22.96", "C -1.35 8.24 20.81", "F -0.88 9.45 21.16", "C -1.12 7.75 19.52", "F -0.43 8.53 18.68", "H -0.01 4.18 17.41", "H 0.89 10.91 16.74"]}, "run_times": ["rev-vdW-DF2 relaxation of a molecule in VASP, with the learned potential PET-MAD-S choosing the steps, 2 runs (15 atoms): 304 to 451 s each on 32 vCPUs (AMD EPYC).", "single points of a molecule in VASP, in rev-vdW-DF2, optB88-vdW, BEEF-vdW (15 atoms): 378 s on 32 vCPUs (AMD EPYC).", "single points of a molecule in VASP, in r²SCAN+rVV10 (15 atoms): 400 s on 32 vCPUs (AMD EPYC).", "search over packings with the learned potential PET-MAD-S and D3, 6 runs (86 to 94 atoms): 781 to 1,752 s each on 32 vCPUs (AMD EPYC, Intel Xeon).", "rev-vdW-DF2 relaxation in VASP, with the learned potential PET-MAD-S choosing the steps, 9 runs (64 to 94 atoms): 776 to 4,946 s each on 32 vCPUs (AMD EPYC, Intel Xeon).", "single points in VASP, in rev-vdW-DF2, optB88-vdW, BEEF-vdW, 3 runs (64 to 94 atoms): 479 to 829 s each on 32 vCPUs (AMD EPYC, Intel Xeon).", "single points in VASP, in r²SCAN+rVV10, 3 runs (64 to 94 atoms): 677 to 1,263 s each on 32 vCPUs (AMD EPYC, Intel Xeon).", "single points in VASP, in rev-vdW-DF2, with spin, 2 runs (79 to 94 atoms): 457 to 750 s each on 32 vCPUs (Intel Xeon).", "search over packings with the learned potential PET-MAD-S and D3, 6 runs (75 to 79 atoms): 401 to 891 s each on 16 vCPUs (AMD EPYC, Intel Xeon)."]}